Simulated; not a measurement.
{"formula": "Rb2KCdBr5", "space_group": "I4/mcm", "property": "electric field gradients and quadrupole couplings", "method": {"name": "r²SCAN+rVV10", "program": "dft", "known_error": "In our tests on 74 crystals, 83 quadrupole couplings of various elements lay typically 10% from the measured ones, and within 25% four times in five, though small ones can be far off."}, "notes": ["The gradients are for atoms at rest. Vzz is the tensor's principal value of largest size. A coupling is the size of eQVzz/h, for the isotope's tabulated quadrupole moment Q (Stone, IAEA, INDC(NDS)-0833, 2021). A site's number counts its element's sites in the structure's order.", "The remaining notes are on the crystal's structure and ground state.", "The gap of a halide in r²SCAN+rVV10 is typically 25 to 35% too narrow, by our tests."], "structure": {"cell": {"a": 8.861, "c": 15.767}, "sites": [["Rb", "8h", 0.1498, 0.6498, 0], ["K", "4a", 0, 0, 0.25], ["Cd", "4b", 0, 0.5, 0.25], ["Br", "4c", 0, 0, 0], ["Br", "16l", 0.1621, 0.6621, 0.3513]], "relaxed_in": "r²SCAN+rVV10", "starting_structure": "a calculated one from the Alexandria database"}, "values": {"sites": {"Rb": {"Vzz_1e21_V_per_m2": -4.52, "asymmetry": 0.48, "isotope": "87Rb", "quadrupole_coupling_size_MHz": 14.6, "highest_NQR_line_MHz": 7.58}, "K": {"Vzz_1e21_V_per_m2": -0.24, "asymmetry": 0.0, "isotope": "39K", "quadrupole_coupling_size_MHz": 0.35, "highest_NQR_line_MHz": 0.175}, "Cd": {"Vzz_1e21_V_per_m2": -2.53, "asymmetry": 0.0}, "Br1": {"Vzz_1e21_V_per_m2": 0.89, "asymmetry": 0.0, "Vzz_axis": "along c", "isotope": "79Br", "quadrupole_coupling_size_MHz": 6.65, "highest_NQR_line_MHz": 3.32}, "Br2": {"Vzz_1e21_V_per_m2": 20.5, "asymmetry": 0.01, "Vzz_axis": "towards a neighbouring Cd", "isotope": "79Br", "quadrupole_coupling_size_MHz": 153, "highest_NQR_line_MHz": 76.6}}}, "ground_state": {"method": "r²SCAN+rVV10", "program": "dft", "energy_above_hull_meV_per_atom": 48, "magnetic_order": "none"}, "notes_on_the_results": {"notes": ["By Löwdin's projections, Br1's p orbital along the axis of Vzz holds 1.94 electrons, and the two across it 1.93 each on average; Br2's p orbital along the axis of Vzz holds 1.80 electrons, and the two across it 1.95 each on average. These counts move charge from anions to cations, so they compare only between sites with like neighbours, and to about 0.03 electron. In our tests an imbalance of under 0.2 electron followed the gradient poorly."]}, "run_times": {"this_property": ["r²SCAN+rVV10 single point with electric field gradients (18 atoms, 75 k-points): 54 s on 4 vCPUs (Intel Xeon).", "r²SCAN+rVV10 single point (18 atoms, 75 k-points): 91 s on 4 vCPUs (Intel Xeon).", "Together these used 9.7 vCPU-minutes."]}}